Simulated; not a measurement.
{"material": "amorphous Si₀.₉Sc₀.₁O₁.₉₅ on GaN", "family": "amorphous insulators on GaN and silicon carbide", "design": {"channel": "GaN", "host": "Si", "guest": "Sc", "share": 0.1, "nitrogen": 0}, "what": "one periodic stack of amorphous Si₀.₉Sc₀.₁O₁.₉₅ and GaN(0001), with two interfaces", "formula": "Ga120Sc4H18N120O89Si37", "method": "Quenched from the melt with the learned potential PET-MAD, and partly relaxed in r²SCAN with the channel's inner planes held. The barriers use this stack's line-up, HSE06 edges for the channel, and dielectric-dependent PBE0 edges for the vibrating glass. The channel is two mirrored halves, whose backs are capped with hydrogen and face each other across a gap.", "check_against_measurements": {"summary": "Barriers for holes were compared with 18 photoemission values from three groups, mostly of simple oxides on GaN. A change of insulator within one group's values was 0.63 eV off, against 1.03 eV for predicting no change, but among the metal oxides alone it was hardly better than predicting no change. Barriers for electrons failed the same check (1.6 eV off, no better than no change), and oxynitrides, the interface's own dipole and the other properties are unchecked.", "properties": {"barrier for holes": {"bar": "missed, with an error in a change of 0.63 eV, where 0.5 was allowed and predicting no change gives 1.03", "least_change_taken_as_resolved": "0.65 eV"}}, "failed": {"barrier for electrons": "an error in a change of 1.63 eV, against a bar of 0.50 and 1.60 for predicting no change"}}, "known_limit": "Against 12 measured cases on GaN and SiC, ten of this method's conduction edges were within about 0.8 eV, as often high as low. MgO's was about 3 eV too low, and that of an oxide of Al and Ti 1.5 eV too high. So a change in the barrier for electrons between insulators was no better than predicting none.", "caveats": ["By our own rule, a cell is partly crystallised if its cations' strongest Bragg peak is over half a perfect crystal's. Glassy ones have 0.15 to 0.4 of it, and some lie between.", "The hybrid's gaps of these glasses can miss those of real films by about 2 eV either way. Silica's is 9.9 eV against a measured 8.9 (Afanas'ev and Stesmans, 2000), and MgO's barriers on GaN are 2.3 eV for holes and 0.1 for electrons, against a measured 1.2 and 2.8 (Supardan and colleagues, 2019)."], "against_photoemission": "This very pair wasn't compared. In the check's SiO₂ on GaN, the barrier for holes is within 0.1 eV of the median of 2 series of measurements (whose values span 1.2 eV). This design may miss by another amount.", "quench_ps": 13.8, "partly_crystallised": false, "strongest_bragg_peak_of_the_cations": 0.213, "barriers_ev": {"electrons": 3.411, "holes": 2.561}, "r2scan_gap_at_one_k_point_ev": 2.343, "largest_force_left_ev_angstrom": 0.117, "structure_from_learned_potential": {"lattice_angstrom": [[9.567, 5.524, 0.0], [-9.567, 5.524, 0.0], [0.0, 0.0, 46.488]], "sites_fractional": [["Ga", 0.9985, 0.4978, 0.5994], ["Ga", 0.1904, 0.8357, 0.6029], ["Ga", 0.0148, 0.0082, 0.6003], ["Ga", 0.1695, 0.3388, 0.6023], ["Ga", 0.3325, 0.6847, 0.6039], ["Ga", 0.3442, 0.1811, 0.6053], ["Ga", 0.509, 0.5157, 0.6061], ["Ga", 0.6758, 0.8362, 0.6015], ["Ga", 0.4951, 0.9862, 0.6088], ["Ga", 0.6694, 0.3314, 0.6045], ["Ga", 0.8447, 0.6748, 0.6022], ["Ga", 0.8367, 0.1704, 0.6021], ["N", 0.1613, 0.6609, 0.5867], ["N", 0.3458, 0.0165, 0.591], ["N", 0.1775, 0.1752, 0.5891], ["N", 0.3373, 0.5116, 0.5925], ["N", 0.511, 0.8345, 0.5895], ["N", 0.5085, 0.3475, 0.5915], ["N", 0.6769, 0.673, 0.5892], ["N", 0.8423, 0.0039, 0.5897], ["N", 0.6671, 0.1633, 0.5904], ["N", 0.8312, 0.5022, 0.5897], ["N", 0.0181, 0.8407, 0.59], ["N", 0.0011, 0.331, 0.5879], ["Ga", 0.1664, 0.6663, 0.5462], ["Ga", 0.3363, 0.0034, 0.5488], ["Ga", 0.1694, 0.1681, 0.5473], ["Ga", 0.3346, 0.5026, 0.5489], ["Ga", 0.5012, 0.8344, 0.5479], ["Ga", 0.5013, 0.3355, 0.5488], ["Ga", 0.6672, 0.6668, 0.5475], ["Ga", 0.8339, 0.0006, 0.5472], ["Ga", 0.6656, 0.1654, 0.5486], ["Ga", 0.8318, 0.4995, 0.5476], ["Ga", 0.0032, 0.8339, 0.5476], ["Ga", 0.9999, 0.3324, 0.5466], ["N", 0.0, 0.5, 0.5339], ["N", 0.1667, 0.8333, 0.5339], ["N", 0.0, 0.0, 0.5339], ["N", 0.1667, 0.3333, 0.5339], ["N", 0.3333, 0.6667, 0.5339], ["N", 0.3333, 0.1667, 0.5339], ["N", 0.5, 0.5, 0.5339], ["N", 0.6667, 0.8333, 0.5339], ["N", 0.5, 0.0, 0.5339], ["N", 0.6667, 0.3333, 0.5339], ["N", 0.8333, 0.6667, 0.5339], ["N", 0.8333, 0.1667, 0.5339], ["Ga", 0.0, 0.5, 0.4918], ["Ga", 0.1667, 0.8333, 0.4918], ["Ga", 0.0, 0.0, 0.4918], ["Ga", 0.1667, 0.3333, 0.4918], ["Ga", 0.3333, 0.6667, 0.4918], ["Ga", 0.3333, 0.1667, 0.4918], ["Ga", 0.5, 0.5, 0.4918], ["Ga", 0.6667, 0.8333, 0.4918], ["Ga", 0.5, 0.0, 0.4918], ["Ga", 0.6667, 0.3333, 0.4918], ["Ga", 0.8333, 0.6667, 0.4918], ["Ga", 0.8333, 0.1667, 0.4918], ["N", 0.1667, 0.6667, 0.478], ["N", 0.3333, 1.0, 0.478], ["N", 0.1667, 0.1667, 0.478], ["N", 0.3333, 0.5, 0.478], ["N", 0.5, 0.8333, 0.478], ["N", 0.5, 0.3333, 0.478], ["N", 0.6667, 0.6667, 0.478], ["N", 0.8333, 1.0, 0.478], ["N", 0.6667, 0.1667, 0.478], ["N", 0.8333, 0.5, 0.478], ["N", 0.0, 0.8333, 0.478], ["N", 1.0, 0.3333, 0.478], ["Ga", 0.1667, 0.6667, 0.4359], ["Ga", 0.3333, 1.0, 0.4359], ["Ga", 0.1667, 0.1667, 0.4359], ["Ga", 0.3333, 0.5, 0.4359], ["Ga", 0.5, 0.8333, 0.4359], ["Ga", 0.5, 0.3333, 0.4359], ["Ga", 0.6667, 0.6667, 0.4359], ["Ga", 0.8333, 1.0, 0.4359], ["Ga", 0.6667, 0.1667, 0.4359], ["Ga", 0.8333, 0.5, 0.4359], ["Ga", 0.0, 0.8333, 0.4359], ["Ga", 1.0, 0.3333, 0.4359], ["N", 0.0, 0.5, 0.4222], ["N", 0.1667, 0.8333, 0.4222], ["N", 0.0, 0.0, 0.4222], ["N", 0.1667, 0.3333, 0.4222], ["N", 0.3333, 0.6667, 0.4222], ["N", 0.3333, 0.1667, 0.4222], ["N", 0.5, 0.5, 0.4222], ["N", 0.6667, 0.8333, 0.4222], ["N", 0.5, 0.0, 0.4222], ["N", 0.6667, 0.3333, 0.4222], ["N", 0.8333, 0.6667, 0.4222], ["N", 0.8333, 0.1667, 0.4222], ["Ga", 0.0, 0.5, 0.3801], ["Ga", 0.1667, 0.8333, 0.3801], ["Ga", 0.0, 0.0, 0.3801], ["Ga", 0.1667, 0.3333, 0.3801], ["Ga", 0.3333, 0.6667, 0.3801], ["Ga", 0.3333, 0.1667, 0.3801], ["Ga", 0.5, 0.5, 0.3801], ["Ga", 0.6667, 0.8333, 0.3801], ["Ga", 0.5, 0.0, 0.3801], ["Ga", 0.6667, 0.3333, 0.3801], ["Ga", 0.8333, 0.6667, 0.3801], ["Ga", 0.8333, 0.1667, 0.3801], ["N", 0.1667, 0.6667, 0.3663], ["N", 0.3333, 1.0, 0.3663], ["N", 0.1667, 0.1667, 0.3663], ["N", 0.3333, 0.5, 0.3663], ["N", 0.5, 0.8333, 0.3663], ["N", 0.5, 0.3333, 0.3663], ["N", 0.6667, 0.6667, 0.3663], ["N", 0.8333, 1.0, 0.3663], ["N", 0.6667, 0.1667, 0.3663], ["N", 0.8333, 0.5, 0.3663], ["N", 0.0, 0.8333, 0.3663], ["N", 1.0, 0.3333, 0.3663], ["H", 0.3333, 1.0, 0.3444], ["H", 0.1667, 0.1667, 0.3444], ["H", 0.3333, 0.5, 0.3444], ["H", 0.5, 0.8333, 0.3444], ["H", 0.6667, 0.6667, 0.3444], ["H", 0.6667, 0.1667, 0.3444], ["H", 0.8333, 0.5, 0.3444], ["H", 0.0, 0.8333, 0.3444], ["H", 1.0, 0.3333, 0.3444], ["Ga", 0.9935, 0.493, 0.0003], ["Ga", 0.1591, 0.827, 0.9984], ["Ga", 0.0001, 0.9998, 0.0018], ["Ga", 0.1661, 0.3287, 0.004], ["Ga", 0.3332, 0.6615, 0.9982], ["Ga", 0.3382, 0.1525, 0.0021], ["Ga", 0.4938, 0.4901, 0.0009], ["Ga", 0.6727, 0.8312, 0.9963], ["Ga", 0.4897, 0.0101, 0.9991], ["Ga", 0.6607, 0.3273, 0.0012], ["Ga", 0.8254, 0.6608, 0.0019], ["Ga", 0.8283, 0.1578, 0.9972], ["N", 0.1641, 0.661, 0.0118], ["N", 0.3192, 0.9811, 0.017], ["N", 0.1738, 0.1636, 0.0148], ["N", 0.332, 0.4983, 0.0154], ["N", 0.5018, 0.8378, 0.0087], ["N", 0.4968, 0.3281, 0.0153], ["N", 0.6584, 0.6607, 0.0134], ["N", 0.8299, 0.9961, 0.0139], ["N", 0.6658, 0.1634, 0.0133], ["N", 0.8286, 0.4966, 0.0151], ["N", 0.9931, 0.8276, 0.0133], ["N", 0.9943, 0.3253, 0.0131], ["Ga", 0.167, 0.6667, 0.0547], ["Ga", 0.3318, 0.9974, 0.0572], ["Ga", 0.1683, 0.166, 0.0565], ["Ga", 0.3339, 0.5006, 0.0565], ["Ga", 0.5009, 0.8345, 0.0537], ["Ga", 0.4999, 0.3331, 0.0565], ["Ga", 0.6654, 0.6665, 0.0556], ["Ga", 0.832, 0.9996, 0.0554], ["Ga", 0.667, 0.166, 0.0554], ["Ga", 0.8326, 0.4995, 0.0563], ["Ga", 0.0001, 0.8328, 0.0557], ["Ga", 0.9979, 0.3318, 0.0556], ["N", 0.0, 0.5, 0.0696], ["N", 0.1667, 0.8333, 0.0696], ["N", 0.0, 0.0, 0.0696], ["N", 0.1667, 0.3333, 0.0696], ["N", 0.3333, 0.6667, 0.0696], ["N", 0.3333, 0.1667, 0.0696], ["N", 0.5, 0.5, 0.0696], ["N", 0.6667, 0.8333, 0.0696], ["N", 0.5, 0.0, 0.0696], ["N", 0.6667, 0.3333, 0.0696], ["N", 0.8333, 0.6667, 0.0696], ["N", 0.8333, 0.1667, 0.0696], ["Ga", 0.0, 0.5, 0.1117], ["Ga", 0.1667, 0.8333, 0.1117], ["Ga", 0.0, 0.0, 0.1117], ["Ga", 0.1667, 0.3333, 0.1117], ["Ga", 0.3333, 0.6667, 0.1117], ["Ga", 0.3333, 0.1667, 0.1117], ["Ga", 0.5, 0.5, 0.1117], ["Ga", 0.6667, 0.8333, 0.1117], ["Ga", 0.5, 0.0, 0.1117], ["Ga", 0.6667, 0.3333, 0.1117], ["Ga", 0.8333, 0.6667, 0.1117], ["Ga", 0.8333, 0.1667, 0.1117], ["N", 0.1667, 0.6667, 0.1255], ["N", 0.3333, 1.0, 0.1255], ["N", 0.1667, 0.1667, 0.1255], ["N", 0.3333, 0.5, 0.1255], ["N", 0.5, 0.8333, 0.1255], ["N", 0.5, 0.3333, 0.1255], ["N", 0.6667, 0.6667, 0.1255], ["N", 0.8333, 1.0, 0.1255], ["N", 0.6667, 0.1667, 0.1255], ["N", 0.8333, 0.5, 0.1255], ["N", 0.0, 0.8333, 0.1255], ["N", 1.0, 0.3333, 0.1255], ["Ga", 0.1667, 0.6667, 0.1676], ["Ga", 0.3333, 1.0, 0.1676], ["Ga", 0.1667, 0.1667, 0.1676], ["Ga", 0.3333, 0.5, 0.1676], ["Ga", 0.5, 0.8333, 0.1676], ["Ga", 0.5, 0.3333, 0.1676], ["Ga", 0.6667, 0.6667, 0.1676], ["Ga", 0.8333, 1.0, 0.1676], ["Ga", 0.6667, 0.1667, 0.1676], ["Ga", 0.8333, 0.5, 0.1676], ["Ga", 0.0, 0.8333, 0.1676], ["Ga", 1.0, 0.3333, 0.1676], ["N", 0.0, 0.5, 0.1814], ["N", 0.1667, 0.8333, 0.1814], ["N", 0.0, 0.0, 0.1814], ["N", 0.1667, 0.3333, 0.1814], ["N", 0.3333, 0.6667, 0.1814], ["N", 0.3333, 0.1667, 0.1814], ["N", 0.5, 0.5, 0.1814], ["N", 0.6667, 0.8333, 0.1814], ["N", 0.5, 0.0, 0.1814], ["N", 0.6667, 0.3333, 0.1814], ["N", 0.8333, 0.6667, 0.1814], ["N", 0.8333, 0.1667, 0.1814], ["Ga", 0.0, 0.5, 0.2235], ["Ga", 0.1667, 0.8333, 0.2235], ["Ga", 0.0, 0.0, 0.2235], ["Ga", 0.1667, 0.3333, 0.2235], ["Ga", 0.3333, 0.6667, 0.2235], ["Ga", 0.3333, 0.1667, 0.2235], ["Ga", 0.5, 0.5, 0.2235], ["Ga", 0.6667, 0.8333, 0.2235], ["Ga", 0.5, 0.0, 0.2235], ["Ga", 0.6667, 0.3333, 0.2235], ["Ga", 0.8333, 0.6667, 0.2235], ["Ga", 0.8333, 0.1667, 0.2235], ["N", 0.1667, 0.6667, 0.2372], ["N", 0.3333, 1.0, 0.2372], ["N", 0.1667, 0.1667, 0.2372], ["N", 0.3333, 0.5, 0.2372], ["N", 0.5, 0.8333, 0.2372], ["N", 0.5, 0.3333, 0.2372], ["N", 0.6667, 0.6667, 0.2372], ["N", 0.8333, 1.0, 0.2372], ["N", 0.6667, 0.1667, 0.2372], ["N", 0.8333, 0.5, 0.2372], ["N", 0.0, 0.8333, 0.2372], ["N", 1.0, 0.3333, 0.2372], ["H", 0.3333, 1.0, 0.2592], ["H", 0.1667, 0.1667, 0.2592], ["H", 0.3333, 0.5, 0.2592], ["H", 0.5, 0.8333, 0.2592], ["H", 0.6667, 0.6667, 0.2592], ["H", 0.6667, 0.1667, 0.2592], ["H", 0.8333, 0.5, 0.2592], ["H", 0.0, 0.8333, 0.2592], ["H", 1.0, 0.3333, 0.2592], ["Si", 0.1019, 0.832, 0.928], ["O", 0.9143, 0.8685, 0.6889], ["Si", 0.1158, 0.1794, 0.9449], ["O", 0.7347, 0.8165, 0.96], ["Si", 0.663, 0.6764, 0.7349], ["O", 0.4562, 0.4498, 0.9615], ["O", 0.5101, 0.7189, 0.8764], ["O", 0.3757, 0.425, 0.6804], ["O", 0.0592, 0.4532, 0.6886], ["O", 0.293, 0.1846, 0.7], ["O", 0.8676, 0.1475, 0.6459], ["Si", 0.426, 0.1002, 0.8278], ["O", 0.5264, 0.9573, 0.7245], ["Si", 0.495, 0.5886, 0.6755], ["O", 0.2097, 0.2177, 0.8783], ["O", 0.9815, 0.4627, 0.6372], ["O", 0.5585, 0.8919, 0.7963], ["O", 0.0788, 0.9629, 0.8593], ["Si", 0.3265, 0.3723, 0.887], ["O", 0.0722, 0.6771, 0.9184], ["O", 0.9454, 0.4809, 0.9624], ["Si", 0.961, 0.8543, 0.7209], ["O", 0.1653, 0.4331, 0.8054], ["O", 0.948, 0.1102, 0.8635], ["Si", 0.8269, 0.3892, 0.8926], ["O", 0.9789, 0.4783, 0.8782], ["Sc", 0.2269, 0.3025, 0.7969], ["O", 0.0121, 0.1934, 0.9224], ["O", 0.4189, 0.4118, 0.8122], ["O", 0.2512, 0.9264, 0.6964], ["O", 0.87, 0.7286, 0.6403], ["O", 0.2509, 0.6438, 0.8875], ["O", 0.5698, 0.7408, 0.7502], ["O", 0.0316, 0.2144, 0.7623], ["O", 0.6843, 0.0004, 0.8489], ["O", 0.626, 0.5393, 0.7523], ["O", 0.222, 0.6878, 0.7161], ["O", 0.008, 0.0185, 0.6434], ["O", 0.4365, 0.6934, 0.6818], ["Si", 0.1816, 0.9063, 0.8678], ["O", 0.5923, 0.9998, 0.6427], ["O", 0.8039, 0.0919, 0.7983], ["O", 0.0219, 0.484, 0.7423], ["O", 0.4599, 0.2297, 0.8486], ["Si", 0.1003, 0.6333, 0.8869], ["O", 0.3225, 0.4716, 0.8619], ["O", 0.7821, 0.1472, 0.7431], ["O", 0.3694, 0.0756, 0.7429], ["O", 0.5539, 0.3463, 0.6856], ["Si", 0.3302, 0.4742, 0.9495], ["O", 0.8933, 0.3387, 0.7855], ["O", 0.6657, 0.3602, 0.9617], ["Si", 0.5176, 0.7414, 0.7847], ["O", 0.3071, 0.2594, 0.7589], ["O", 0.5481, 0.5902, 0.6431], ["O", 0.6843, 0.5045, 0.8071], ["O", 0.2407, 0.4584, 0.7273], ["Si", 0.6819, 0.3248, 0.6759], ["O", 0.7942, 0.1279, 0.9585], ["O", 0.8462, 0.5302, 0.7667], ["O", 0.8001, 0.4855, 0.9155], ["O", 0.9526, 0.8334, 0.9256], ["Si", 0.8807, 0.8602, 0.6556], ["Si", 0.8822, 0.198, 0.7718], ["Sc", 0.1578, 0.2481, 0.7281], ["Sc", 0.4348, 0.7611, 0.7201], ["O", 0.7404, 0.8741, 0.647], ["O", 0.316, 0.6738, 0.833], ["O", 0.1623, 0.8618, 0.9601], ["Si", 0.6832, 0.4638, 0.774], ["O", 0.3401, 0.616, 0.9603], ["O", 0.3569, 0.1148, 0.7981], ["Si", 0.9813, 0.514, 0.6684], ["O", 0.7782, 0.8407, 0.8674], ["O", 0.8089, 0.6302, 0.9598], ["O", 0.5706, 0.107, 0.8184], ["O", 0.7033, 0.3499, 0.8698], ["O", 0.4748, 0.3752, 0.8932], ["O", 0.3505, 0.6644, 0.7782], ["O", 0.8239, 0.799, 0.7402], ["O", 0.5859, 0.6774, 0.8054], ["Si", 0.7928, 0.7482, 0.9375], ["Si", 0.351, 0.6299, 0.8644], ["O", 0.3058, 0.4438, 0.9157], ["O", 0.0178, 0.0521, 0.965], ["Si", 0.0266, 0.1759, 0.658], ["Si", 0.6461, 0.6967, 0.8779], ["Si", 0.9686, 0.4963, 0.7738], ["O", 0.4413, 0.1187, 0.9724], ["O", 0.1434, 0.3016, 0.6406], ["Si", 0.407, 0.1952, 0.7676], ["O", 0.0963, 0.615, 0.7931], ["O", 0.1278, 0.1542, 0.8227], ["Si", 0.3965, 0.2919, 0.6746], ["O", 0.077, 0.6848, 0.6705], ["O", 0.6748, 0.2045, 0.697], ["Si", 0.5679, 0.5351, 0.8211], ["O", 0.7344, 0.0086, 0.6928], ["O", 0.8231, 0.2637, 0.9101], ["O", 0.1805, 0.3373, 0.9634], ["O", 0.2576, 0.1838, 0.9365], ["Si", 0.2601, 0.046, 0.7178], ["O", 0.5754, 0.2994, 0.7675], ["O", 0.2091, 0.9327, 0.9027], ["O", 0.7597, 0.0091, 0.905], ["Si", 0.1421, 0.7622, 0.7001], ["Si", 0.092, 0.1143, 0.8553], ["Si", 0.5393, 0.2798, 0.879], ["Si", 0.6783, 0.0841, 0.716], ["Si", 0.7201, 0.0079, 0.6585], ["O", 0.5116, 0.176, 0.9053], ["Si", 0.228, 0.5953, 0.8039], ["O", 0.6674, 0.2906, 0.6424], ["O", 0.3197, 0.8201, 0.6278], ["O", 0.0996, 0.7388, 0.863], ["Si", 0.8464, 0.1464, 0.9256], ["Si", 0.1354, 0.5098, 0.7189], ["O", 0.0186, 0.7453, 0.7214], ["Sc", 0.4598, 0.243, 0.9392], ["O", 0.1007, 0.0026, 0.7299], ["O", 0.3544, 0.2129, 0.6446], ["O", 0.8293, 0.4673, 0.6818], ["O", 0.6837, 0.6723, 0.9109], ["Si", 0.792, 0.9923, 0.8715], ["O", 0.0408, 0.179, 0.6917], ["O", 0.3181, 0.9657, 0.8467], ["O", 0.6181, 0.5762, 0.8545], ["Si", 0.6584, 0.0263, 0.8161], ["O", 0.6187, 0.643, 0.7015], ["Si", 0.814, 0.4851, 0.9496]]}, "structure_after_r2scan": {"lattice_angstrom": [[9.567, 5.524, 0.0], [-9.567, 5.524, 0.0], [0.0, 0.0, 46.488]], "sites_fractional": [["Ga", 0.9979, 0.4975, 0.5998], ["Ga", 0.1895, 0.835, 0.6034], ["Ga", 0.0132, 0.0071, 0.6008], ["Ga", 0.1682, 0.3379, 0.6028], ["Ga", 0.3315, 0.6836, 0.6043], ["Ga", 0.3425, 0.18, 0.6055], ["Ga", 0.5082, 0.5151, 0.6062], ["Ga", 0.6739, 0.835, 0.6018], ["Ga", 0.4929, 0.9845, 0.609], ["Ga", 0.6683, 0.3307, 0.6046], ["Ga", 0.8439, 0.6741, 0.6025], ["Ga", 0.8354, 0.1695, 0.6024], ["N", 0.1608, 0.6605, 0.5869], ["N", 0.3446, 0.0158, 0.591], ["N", 0.1757, 0.1742, 0.5893], ["N", 0.3363, 0.5104, 0.5927], ["N", 0.5095, 0.8335, 0.5895], ["N", 0.5072, 0.3464, 0.5916], ["N", 0.6763, 0.6725, 0.5894], ["N", 0.8409, 0.0029, 0.5899], ["N", 0.6661, 0.1627, 0.5905], ["N", 0.8308, 0.5016, 0.5898], ["N", 0.0174, 0.8405, 0.5903], ["N", 0.0002, 0.3304, 0.5882], ["Ga", 0.1663, 0.6662, 0.5464], ["Ga", 0.3363, 0.0034, 0.5488], ["Ga", 0.1693, 0.1682, 0.5475], ["Ga", 0.3345, 0.5027, 0.5491], ["Ga", 0.5011, 0.8344, 0.5479], ["Ga", 0.5013, 0.3354, 0.549], ["Ga", 0.6672, 0.6668, 0.5476], ["Ga", 0.8338, 0.0006, 0.5474], ["Ga", 0.6655, 0.1653, 0.5487], ["Ga", 0.8318, 0.4996, 0.5478], ["Ga", 0.0032, 0.8339, 0.5479], ["Ga", 0.9999, 0.3324, 0.5469], ["N", 0.0, 0.5, 0.5339], ["N", 0.1667, 0.8333, 0.5339], ["N", 0.0, 0.0, 0.5339], ["N", 0.1667, 0.3333, 0.5339], ["N", 0.3333, 0.6667, 0.5339], ["N", 0.3333, 0.1667, 0.5339], ["N", 0.5, 0.5, 0.5339], ["N", 0.6667, 0.8333, 0.5339], ["N", 0.5, 0.0, 0.5339], ["N", 0.6667, 0.3333, 0.5339], ["N", 0.8333, 0.6667, 0.5339], ["N", 0.8333, 0.1667, 0.5339], ["Ga", 0.0, 0.5, 0.4918], ["Ga", 0.1667, 0.8333, 0.4918], ["Ga", 0.0, 0.0, 0.4918], ["Ga", 0.1667, 0.3333, 0.4918], ["Ga", 0.3333, 0.6667, 0.4918], ["Ga", 0.3333, 0.1667, 0.4918], ["Ga", 0.5, 0.5, 0.4918], ["Ga", 0.6667, 0.8333, 0.4918], ["Ga", 0.5, 0.0, 0.4918], ["Ga", 0.6667, 0.3333, 0.4918], ["Ga", 0.8333, 0.6667, 0.4918], ["Ga", 0.8333, 0.1667, 0.4918], ["N", 0.1667, 0.6667, 0.478], ["N", 0.3333, 1.0, 0.478], ["N", 0.1667, 0.1667, 0.478], ["N", 0.3333, 0.5, 0.478], ["N", 0.5, 0.8333, 0.478], ["N", 0.5, 0.3333, 0.478], ["N", 0.6667, 0.6667, 0.478], ["N", 0.8333, 1.0, 0.478], ["N", 0.6667, 0.1667, 0.478], ["N", 0.8333, 0.5, 0.478], ["N", 0.0, 0.8333, 0.478], ["N", 1.0, 0.3333, 0.478], ["Ga", 0.1667, 0.6667, 0.4359], ["Ga", 0.3333, 1.0, 0.4359], ["Ga", 0.1667, 0.1667, 0.4359], ["Ga", 0.3333, 0.5, 0.4359], ["Ga", 0.5, 0.8333, 0.4359], ["Ga", 0.5, 0.3333, 0.4359], ["Ga", 0.6667, 0.6667, 0.4359], ["Ga", 0.8333, 1.0, 0.4359], ["Ga", 0.6667, 0.1667, 0.4359], ["Ga", 0.8333, 0.5, 0.4359], ["Ga", 0.0, 0.8333, 0.4359], ["Ga", 1.0, 0.3333, 0.4359], ["N", 0.0, 0.5, 0.4222], ["N", 0.1667, 0.8333, 0.4222], ["N", 0.0, 0.0, 0.4222], ["N", 0.1667, 0.3333, 0.4222], ["N", 0.3333, 0.6667, 0.4222], ["N", 0.3333, 0.1667, 0.4222], ["N", 0.5, 0.5, 0.4222], ["N", 0.6667, 0.8333, 0.4222], ["N", 0.5, 0.0, 0.4222], ["N", 0.6667, 0.3333, 0.4222], ["N", 0.8333, 0.6667, 0.4222], ["N", 0.8333, 0.1667, 0.4222], ["Ga", 0.0, 0.5, 0.3801], ["Ga", 0.1667, 0.8333, 0.3801], ["Ga", 0.0, 0.0, 0.3801], ["Ga", 0.1667, 0.3333, 0.3801], ["Ga", 0.3333, 0.6667, 0.3801], ["Ga", 0.3333, 0.1667, 0.3801], ["Ga", 0.5, 0.5, 0.3801], ["Ga", 0.6667, 0.8333, 0.3801], ["Ga", 0.5, 0.0, 0.3801], ["Ga", 0.6667, 0.3333, 0.3801], ["Ga", 0.8333, 0.6667, 0.3801], ["Ga", 0.8333, 0.1667, 0.3801], ["N", 0.1667, 0.6667, 0.3663], ["N", 0.3333, 1.0, 0.3663], ["N", 0.1667, 0.1667, 0.3663], ["N", 0.3333, 0.5, 0.3663], ["N", 0.5, 0.8333, 0.3663], ["N", 0.5, 0.3333, 0.3663], ["N", 0.6667, 0.6667, 0.3663], ["N", 0.8333, 1.0, 0.3663], ["N", 0.6667, 0.1667, 0.3663], ["N", 0.8333, 0.5, 0.3663], ["N", 0.0, 0.8333, 0.3663], ["N", 1.0, 0.3333, 0.3663], ["H", 0.3333, 1.0, 0.3444], ["H", 0.1667, 0.1667, 0.3444], ["H", 0.3333, 0.5, 0.3444], ["H", 0.5, 0.8333, 0.3444], ["H", 0.6667, 0.6667, 0.3444], ["H", 0.6667, 0.1667, 0.3444], ["H", 0.8333, 0.5, 0.3444], ["H", 0.0, 0.8333, 0.3444], ["H", 1.0, 0.3333, 0.3444], ["Ga", 0.9913, 0.4939, 0.9997], ["Ga", 0.1577, 0.8288, 0.9982], ["Ga", 0.9982, 0.0006, 0.0014], ["Ga", 0.1634, 0.3288, 0.0039], ["Ga", 0.3309, 0.662, 0.9981], ["Ga", 0.3362, 0.1528, 0.0019], ["Ga", 0.4915, 0.4904, 0.0008], ["Ga", 0.6708, 0.8318, 0.9964], ["Ga", 0.4883, 0.0106, 0.9985], ["Ga", 0.6588, 0.328, 0.001], ["Ga", 0.8239, 0.6618, 0.0016], ["Ga", 0.8258, 0.1581, 0.9971], ["N", 0.1619, 0.662, 0.0115], ["N", 0.3184, 0.982, 0.0168], ["N", 0.172, 0.1643, 0.0146], ["N", 0.3298, 0.4983, 0.0152], ["N", 0.4998, 0.8382, 0.0087], ["N", 0.495, 0.3285, 0.0151], ["N", 0.6568, 0.6608, 0.0133], ["N", 0.8285, 0.9969, 0.0138], ["N", 0.6638, 0.1641, 0.0131], ["N", 0.827, 0.4976, 0.0148], ["N", 0.9916, 0.8287, 0.0131], ["N", 0.9922, 0.3264, 0.0129], ["Ga", 0.1668, 0.6668, 0.0545], ["Ga", 0.3317, 0.9975, 0.0571], ["Ga", 0.1682, 0.1661, 0.0563], ["Ga", 0.3337, 0.5006, 0.0564], ["Ga", 0.5009, 0.8348, 0.0537], ["Ga", 0.4997, 0.3332, 0.0564], ["Ga", 0.6653, 0.6664, 0.0555], ["Ga", 0.8319, 0.9997, 0.0553], ["Ga", 0.6669, 0.1661, 0.0552], ["Ga", 0.8325, 0.4997, 0.0562], ["Ga", 0.9999, 0.8328, 0.0555], ["Ga", 0.9977, 0.3318, 0.0554], ["N", 0.0, 0.5, 0.0696], ["N", 0.1667, 0.8333, 0.0696], ["N", 0.0, 0.0, 0.0696], ["N", 0.1667, 0.3333, 0.0696], ["N", 0.3333, 0.6667, 0.0696], ["N", 0.3333, 0.1667, 0.0696], ["N", 0.5, 0.5, 0.0696], ["N", 0.6667, 0.8333, 0.0696], ["N", 0.5, 0.0, 0.0696], ["N", 0.6667, 0.3333, 0.0696], ["N", 0.8333, 0.6667, 0.0696], ["N", 0.8333, 0.1667, 0.0696], ["Ga", 0.0, 0.5, 0.1117], ["Ga", 0.1667, 0.8333, 0.1117], ["Ga", 0.0, 0.0, 0.1117], ["Ga", 0.1667, 0.3333, 0.1117], ["Ga", 0.3333, 0.6667, 0.1117], ["Ga", 0.3333, 0.1667, 0.1117], ["Ga", 0.5, 0.5, 0.1117], ["Ga", 0.6667, 0.8333, 0.1117], ["Ga", 0.5, 0.0, 0.1117], ["Ga", 0.6667, 0.3333, 0.1117], ["Ga", 0.8333, 0.6667, 0.1117], ["Ga", 0.8333, 0.1667, 0.1117], ["N", 0.1667, 0.6667, 0.1255], ["N", 0.3333, 1.0, 0.1255], ["N", 0.1667, 0.1667, 0.1255], ["N", 0.3333, 0.5, 0.1255], ["N", 0.5, 0.8333, 0.1255], ["N", 0.5, 0.3333, 0.1255], ["N", 0.6667, 0.6667, 0.1255], ["N", 0.8333, 1.0, 0.1255], ["N", 0.6667, 0.1667, 0.1255], ["N", 0.8333, 0.5, 0.1255], ["N", 0.0, 0.8333, 0.1255], ["N", 1.0, 0.3333, 0.1255], ["Ga", 0.1667, 0.6667, 0.1676], ["Ga", 0.3333, 1.0, 0.1676], ["Ga", 0.1667, 0.1667, 0.1676], ["Ga", 0.3333, 0.5, 0.1676], ["Ga", 0.5, 0.8333, 0.1676], ["Ga", 0.5, 0.3333, 0.1676], ["Ga", 0.6667, 0.6667, 0.1676], ["Ga", 0.8333, 1.0, 0.1676], ["Ga", 0.6667, 0.1667, 0.1676], ["Ga", 0.8333, 0.5, 0.1676], ["Ga", 0.0, 0.8333, 0.1676], ["Ga", 1.0, 0.3333, 0.1676], ["N", 0.0, 0.5, 0.1814], ["N", 0.1667, 0.8333, 0.1814], ["N", 0.0, 0.0, 0.1814], ["N", 0.1667, 0.3333, 0.1814], ["N", 0.3333, 0.6667, 0.1814], ["N", 0.3333, 0.1667, 0.1814], ["N", 0.5, 0.5, 0.1814], ["N", 0.6667, 0.8333, 0.1814], ["N", 0.5, 0.0, 0.1814], ["N", 0.6667, 0.3333, 0.1814], ["N", 0.8333, 0.6667, 0.1814], ["N", 0.8333, 0.1667, 0.1814], ["Ga", 0.0, 0.5, 0.2235], ["Ga", 0.1667, 0.8333, 0.2235], ["Ga", 0.0, 0.0, 0.2235], ["Ga", 0.1667, 0.3333, 0.2235], ["Ga", 0.3333, 0.6667, 0.2235], ["Ga", 0.3333, 0.1667, 0.2235], ["Ga", 0.5, 0.5, 0.2235], ["Ga", 0.6667, 0.8333, 0.2235], ["Ga", 0.5, 0.0, 0.2235], ["Ga", 0.6667, 0.3333, 0.2235], ["Ga", 0.8333, 0.6667, 0.2235], ["Ga", 0.8333, 0.1667, 0.2235], ["N", 0.1667, 0.6667, 0.2372], ["N", 0.3333, 1.0, 0.2372], ["N", 0.1667, 0.1667, 0.2372], ["N", 0.3333, 0.5, 0.2372], ["N", 0.5, 0.8333, 0.2372], ["N", 0.5, 0.3333, 0.2372], ["N", 0.6667, 0.6667, 0.2372], ["N", 0.8333, 1.0, 0.2372], ["N", 0.6667, 0.1667, 0.2372], ["N", 0.8333, 0.5, 0.2372], ["N", 0.0, 0.8333, 0.2372], ["N", 1.0, 0.3333, 0.2372], ["H", 0.3333, 1.0, 0.2592], ["H", 0.1667, 0.1667, 0.2592], ["H", 0.3333, 0.5, 0.2592], ["H", 0.5, 0.8333, 0.2592], ["H", 0.6667, 0.6667, 0.2592], ["H", 0.6667, 0.1667, 0.2592], ["H", 0.8333, 0.5, 0.2592], ["H", 0.0, 0.8333, 0.2592], ["H", 1.0, 0.3333, 0.2592], ["Si", 0.0968, 0.8323, 0.9278], ["O", 0.9105, 0.8661, 0.6893], ["Si", 0.111, 0.1799, 0.9445], ["O", 0.7307, 0.8166, 0.96], ["Si", 0.6578, 0.675, 0.7352], ["O", 0.4515, 0.4495, 0.9613], ["O", 0.5043, 0.7188, 0.8764], ["O", 0.3726, 0.4232, 0.6806], ["O", 0.0555, 0.4517, 0.689], ["O", 0.2889, 0.1827, 0.7003], ["O", 0.8655, 0.1458, 0.6462], ["Si", 0.4207, 0.0998, 0.8279], ["O", 0.523, 0.9562, 0.7244], ["Si", 0.4916, 0.5866, 0.6756], ["O", 0.2039, 0.2178, 0.8783], ["O", 0.9792, 0.4617, 0.6375], ["O", 0.553, 0.8911, 0.7963], ["O", 0.0728, 0.9629, 0.8592], ["Si", 0.3208, 0.3724, 0.8868], ["O", 0.0667, 0.6773, 0.9182], ["O", 0.9418, 0.482, 0.9619], ["Si", 0.9564, 0.8517, 0.7213], ["O", 0.1598, 0.433, 0.8055], ["O", 0.9419, 0.1099, 0.8635], ["Si", 0.8214, 0.3893, 0.8922], ["O", 0.9735, 0.4786, 0.8779], ["Sc", 0.2215, 0.3027, 0.7969], ["O", 0.0069, 0.194, 0.9221], ["O", 0.4131, 0.4113, 0.8123], ["O", 0.2464, 0.9245, 0.6968], ["O", 0.8681, 0.7273, 0.6406], ["O", 0.245, 0.6437, 0.8874], ["O", 0.5649, 0.7397, 0.7504], ["O", 0.0268, 0.2136, 0.7627], ["O", 0.6782, 0.9996, 0.849], ["O", 0.6204, 0.5378, 0.7526], ["O", 0.2176, 0.6861, 0.7165], ["O", 0.0061, 0.0171, 0.6439], ["O", 0.4326, 0.6912, 0.6817], ["Si", 0.1756, 0.9062, 0.8677], ["O", 0.5906, 0.9985, 0.6429], ["O", 0.7984, 0.0911, 0.7985], ["O", 0.017, 0.4825, 0.7426], ["O", 0.4542, 0.2296, 0.8485], ["Si", 0.0946, 0.6334, 0.8867], ["O", 0.3168, 0.4717, 0.8617], ["O", 0.7782, 0.146, 0.7433], ["O", 0.3644, 0.0736, 0.7432], ["O", 0.5504, 0.3438, 0.6858], ["Si", 0.3256, 0.4739, 0.9493], ["O", 0.8881, 0.3379, 0.7857], ["O", 0.6621, 0.3602, 0.9615], ["Si", 0.5122, 0.7406, 0.7848], ["O", 0.3031, 0.2586, 0.7591], ["O", 0.5459, 0.5882, 0.6433], ["O", 0.6783, 0.5034, 0.8073], ["O", 0.2363, 0.4569, 0.7279], ["Si", 0.6788, 0.3231, 0.676], ["O", 0.7903, 0.1291, 0.9585], ["O", 0.8406, 0.5288, 0.7668], ["O", 0.7949, 0.4855, 0.9151], ["O", 0.9475, 0.8336, 0.9254], ["Si", 0.8783, 0.8585, 0.656], ["Si", 0.8774, 0.1972, 0.7721], ["Sc", 0.1537, 0.2464, 0.7287], ["Sc", 0.4307, 0.7595, 0.72], ["O", 0.7383, 0.8726, 0.6473], ["O", 0.3107, 0.6739, 0.833], ["O", 0.1581, 0.8624, 0.9598], ["Si", 0.6778, 0.4625, 0.7743], ["O", 0.3356, 0.6155, 0.9603], ["O", 0.3513, 0.1138, 0.7983], ["Si", 0.9781, 0.5127, 0.6688], ["O", 0.7724, 0.8404, 0.8674], ["O", 0.8049, 0.6304, 0.9595], ["O", 0.565, 0.1063, 0.8185], ["O", 0.6977, 0.3504, 0.8694], ["O", 0.4693, 0.3756, 0.893], ["O", 0.3452, 0.6635, 0.7783], ["O", 0.819, 0.7971, 0.7406], ["O", 0.5801, 0.6765, 0.8055], ["Si", 0.7879, 0.7482, 0.9374], ["Si", 0.3452, 0.63, 0.8643], ["O", 0.3009, 0.4439, 0.9156], ["O", 0.0137, 0.0525, 0.9646], ["Si", 0.0244, 0.1746, 0.6585], ["Si", 0.6402, 0.6966, 0.8779], ["Si", 0.9632, 0.4954, 0.774], ["O", 0.4382, 0.1187, 0.9719], ["O", 0.141, 0.3005, 0.641], ["Si", 0.4021, 0.1937, 0.7678], ["O", 0.0912, 0.615, 0.7931], ["O", 0.1221, 0.1546, 0.8226], ["Si", 0.3929, 0.2897, 0.675], ["O", 0.0734, 0.6834, 0.6709], ["O", 0.6722, 0.203, 0.697], ["Si", 0.5621, 0.5343, 0.8213], ["O", 0.7314, 0.0067, 0.6931], ["O", 0.8173, 0.2638, 0.9098], ["O", 0.1763, 0.3371, 0.9632], ["O", 0.2527, 0.1844, 0.9361], ["Si", 0.2552, 0.0441, 0.7181], ["O", 0.5703, 0.2979, 0.7678], ["O", 0.2036, 0.9329, 0.9025], ["O", 0.7542, 0.009, 0.905], ["Si", 0.1376, 0.7602, 0.7005], ["Si", 0.086, 0.1143, 0.8553], ["Si", 0.5341, 0.2803, 0.8788], ["Si", 0.6753, 0.0827, 0.7161], ["Si", 0.7178, 0.0062, 0.6588], ["O", 0.5073, 0.177, 0.9051], ["Si", 0.2225, 0.5951, 0.8039], ["O", 0.6651, 0.2894, 0.6424], ["O", 0.3178, 0.818, 0.6284], ["O", 0.0938, 0.7388, 0.8628], ["Si", 0.8412, 0.147, 0.9255], ["Si", 0.1311, 0.5082, 0.7193], ["O", 0.0137, 0.7426, 0.7218], ["Sc", 0.4556, 0.2433, 0.9391], ["O", 0.0958, 0.0002, 0.7303], ["O", 0.351, 0.211, 0.6448], ["O", 0.8258, 0.4657, 0.682], ["O", 0.6779, 0.6722, 0.9109], ["Si", 0.7862, 0.9919, 0.8715], ["O", 0.0375, 0.1772, 0.6922], ["O", 0.3125, 0.9654, 0.8468], ["O", 0.6117, 0.5756, 0.8546], ["Si", 0.6527, 0.0256, 0.8162], ["O", 0.6144, 0.6413, 0.7018], ["Si", 0.8097, 0.4853, 0.9492]]}, "definitions": "The barrier for holes is the channel's valence edge less the insulator's, and that for electrons is the insulator's conduction edge less the channel's. By our own rule, the glass's valence edge passes over one filled level for every 20 anions, which in oxides usually puts it 0.2 to 0.7 eV under the highest, and with nitrogen can put it further. Its conduction edge passes over up to as many empty levels that are spread over fewer than ten atoms.", "run_times": ["r²SCAN and HSE06 on the channel's crystal (4 atoms): 11 s on 16 vCPUs (Intel Xeon).", "melt, quench and vibrations of the glass with PET-MAD, 6 runs (115 atoms): 929 to 3,135 s each on 4 vCPUs (AMD EPYC, Intel Xeon).", "r²SCAN relaxation of the glass in the DFT code, 6 runs (115 atoms): 183 to 496 s each on 16 vCPUs (AMD EPYC, Intel Xeon).", "levels of the glass in the DFT code, once with HSE06 and twice with dielectric-dependent PBE0, 6 runs (115 atoms): 244 to 432 s each on 16 vCPUs (AMD EPYC, Intel Xeon).", "melt and quench of the insulator on the channel with PET-MAD, 10 runs (298 atoms): 1,289 to 6,623 s each on 16 vCPUs (AMD EPYC).", "r²SCAN relaxation of the stack in the DFT code, 10 runs (388 atoms): 256 to 1,274 s each on 16 vCPUs (AMD EPYC, Intel Xeon)."]}